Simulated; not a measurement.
{"formula": "Rb2Zn3(P2O7)2", "space_group": "P2_1", "property": "elastic stiffness", "method": {"name": "r²SCAN, from the stresses under small strains with the atoms relaxed, at 0 K", "program": "dft", "known_error": "In our tests of r²SCAN on semiconductors and insulators without moments, the bulk modulus was typically 6% from the measured one (167 crystals), and the shear modulus 4%, mostly too high (57)."}, "notes": ["The remaining notes are on the crystal's structure and ground state.", "The gap in r²SCAN is typically 20 to 30% too narrow, by our tests."], "caution": "Some of these results are doubtful; see the notes after them.", "values": {"bulk_modulus_GPa": null, "shear_modulus_GPa": null, "young_modulus_GPa": null, "poisson_ratio": null, "elastically_stable": null, "elastic_constants_GPa": null, "density_g_per_cm3": 3.44}, "structure": {"cell": {"a": 7.206, "b": 7.232, "c": 13.242, "beta": 92.36}, "sites": [["Rb", "2a", 0.0531, 0, 0.082], ["Rb", "2a", 0.3886, 0.2571, 0.5919], ["Zn", "2a", 0.208, 0.6339, 0.2369], ["Zn", "2a", 0.2087, 0.7519, 0.5976], ["Zn", "2a", 0.4522, 0.6637, 0.8862], ["P", "2a", 0.1121, 0.9773, 0.3922], ["P", "2a", 0.1656, 0.9653, 0.8087], ["P", "2a", 0.3644, 0.2674, 0.3161], ["P", "2a", 0.4344, 0.2396, 0.8882], ["O", "2a", 0.0045, 0.0699, 0.8528], ["O", "2a", 0.0859, 0.5159, 0.5774], ["O", "2a", 0.1217, 0.864, 0.2969], ["O", "2a", 0.1255, 0.9192, 0.6985], ["O", "2a", 0.1867, 0.183, 0.3693], ["O", "2a", 0.2229, 0.8037, 0.8765], ["O", "2a", 0.2375, 0.9039, 0.4783], ["O", "2a", 0.3423, 0.101, 0.8045], ["O", "2a", 0.3382, 0.4231, 0.8671], ["O", "2a", 0.3441, 0.4755, 0.3315], ["O", "2a", 0.3502, 0.2128, 0.2055], ["O", "2a", 0.3609, 0.7415, 0.1333], ["O", "2a", 0.3928, 0.1606, 0.991], ["O", "2a", 0.469, 0.6854, 0.6257]], "relaxed_in": "r²SCAN", "starting_structure": "a measured one from the Crystallography Open Database"}, "ground_state": {"method": "r²SCAN", "program": "dft", "energy_above_hull_meV_per_atom": 0, "magnetic_order": "none"}, "notes_on_the_results": {"notes": ["A strain of about 1% moves atoms by up to 0.32 Å, too far for the stresses to be taken as linear in it, so there are no reliable elastic constants. The crystal is very soft along that motion, or unstable. Atoms of the site O9, counting that element's sites in the structure's order, move furthest, one of them roughly along c, under the strain ε₂ = −1%, ε₄ = +1.5% (x along a and y in the plane of a and b).", "A linear fit to the stresses all the same gives, in GPa, C₁₁ = 77.6, C₁₂ = 25.7, C₁₃ = 20.8, C₂₂ = 71.0, C₂₃ = 15.9, C₃₃ = 65.4, C₄₄ = 16.2, C₅₅ = 13.4, C₆₆ = 23.4, C₁₅ = −0.4, C₂₅ = 0.0, C₃₅ = −3.5, C₄₆ = 1.0 (atoms relaxed under strains of about 1%, x along a and y in the plane of a and b). Hill's mean of those gives a bulk modulus of 37.3 GPa and a shear modulus of 19.9 GPa. These numbers may be far off, and don't count as results."]}, "run_times": {"this_property": ["r²SCAN relaxation in a fixed cell for the elastic constants, 8 runs (46 atoms, 36 k-points): from 71 s (7 steps) to 5.1 min (11 steps) on 16 vCPUs, summing to 24 min."]}}